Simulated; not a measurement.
{"formula": "CuSiF6·4H2O", "space_group": "P2_1/c", "property": "surface energy and band edges", "of": {"face": "(1 1 1)", "termination": "F, with 2 H at 0.18 Å beneath it as cut"}, "method": {"name": "r²SCAN+rVV10 on a slab, with HSE06 for the band edges that are marked so", "program": "dft", "known_error": "Magnets with a gap are untested, and on ten faces of other crystals ionisation energies were on average 0.8 eV too low in r²SCAN and 0.4 eV off in HSE06, and up to 1.7 and 1.1 too low."}, "notes": ["The slab was started in the crystal's magnetic order, and no other was tried at the face.", "The band edges are the crystal's own, and leave out the face's states in the gap.", "Layers, chains or molecules can stay where the learned potential left them, with forces under the limit, so the outer atoms' moves are unsure.", "The moments are sizes, for each element's outermost atoms, however deep those lie. Each is within a sphere whose radius is about 0.4 of its atom's shortest bond, so a change in that bond at the face changes the value by that alone.", "The cut parts a slightly buckled plane of atoms, and a face that ends in the whole plane can have very different values.", "The cut breaks 4.0 Cu–F (2.31 Å) bonds per nm², besides 4.0 H···F (1.75 to 1.76 Å) hydrogen bonds, for the two new faces together.", "The slab's atoms weren't shaken in DFT, so any distortion that orders the orbitals at the face may have been missed. In our tests with a U on six faces whose ions have a choice of orbitals, shaking lowered two surface energies, by 12 and 23%.", "The slab is bare and stoichiometric. A learned potential (PET-OMat) chose its cut and starting positions, from which r²SCAN+rVV10 relaxed it, with its middle held. A reconstruction may have been missed.", "The remaining notes are on the crystal's structure and ground state.", "Without a U, the gap in r²SCAN+rVV10 of a compound with moments on an open d shell can be several times too narrow.", "r²SCAN+rVV10 can choose the wrong magnetic order, or give one to a crystal that really has none."], "caution": "The crystal's structure or ground state is in some doubt; see the notes after the results.", "structure": {"cell": {"a": 5.157, "b": 9.436, "c": 7.16, "beta": 105.68}, "sites": [["Cu", "2a", 0, 0, 0], ["H", "4e", 0.219, 0.1432, 0.7854], ["H", "4e", 0.2168, 0.2329, 0.9666], ["H", "4e", 0.2433, 0.7227, 0.4554], ["H", "4e", 0.2457, 0.6224, 0.2827], ["Si", "2d", 0.5, 0, 0.5], ["O", "4e", 0.1104, 0.1644, 0.8749], ["O", "4e", 0.2577, 0.6233, 0.4213], ["F", "4e", 0.2462, 0.6028, 0.0374], ["F", "4e", 0.2971, 0.0614, 0.2929], ["F", "4e", 0.4025, 0.1369, 0.6223]], "relaxed_in": "r²SCAN+rVV10", "starting_structure": "a measured one, of the deuterated compound, from the Crystallography Open Database", "slab": {"atoms": 240, "thickness_A": 20.2, "surface_cell": {"a": 9.89, "b": 10.75, "gamma": 69.9}}}, "values": {"surface_energy_J_per_m2": 0.33, "ionisation_energy_eV": 7.01, "electron_affinity_eV": 5.03, "ionisation_energy_hse06_eV": 8.87, "electron_affinity_hse06_eV": 3.69, "gap_at_face_eV": 1.52, "empty_surface_states_below_conduction_bottom_eV": 0.46, "tensile_surface_stress_averaged_over_directions_N_per_m": 0.3, "outer_atoms_move_out_from_slab_middle_A": {"F": -0.03}, "moment_within_spheres_of_topmost_atoms_μB": {"Cu": 0.74}, "their_moment_within_spheres_in_the_crystal_μB": {"Cu": 0.75}}, "ground_state": {"method": "r²SCAN+rVV10", "program": "dft", "energy_above_hull_meV_per_atom": 0, "magnetic_order": "ferromagnetic", "kind_of_order_is_decided_in_this_method": false}, "notes_on_the_results": {"notes": ["The remaining notes are on the crystal's structure and ground state.", "Its volume ends 5% smaller than in the measured structure from which it began. The calculation leaves out thermal and zero-point expansion.", "The magnetic order is undecided, since the lowest states are too close to rank with confidence."]}, "run_times": {"this_property": ["The learned potential PET-OMat, first guess at the structure, which DFT may not use (40 atoms): 15 s on 4 vCPUs (AMD EPYC).", "The learned potential PET-OMat, screening and relaxations of candidate slabs, 4 runs: from 2.4 min (at most 96 atoms, 1 face) to 20 min (at most 200 atoms, 10 faces) on 16 vCPUs (AMD EPYC), summing to 33 min.", "r²SCAN+rVV10 relaxation in a fixed cell, 6 runs (spin-polarised, cell with vacuum): from 78 s (120 atoms, 8 k-points, 6 steps) to 4.9 min (160 atoms, 4 k-points, 7 steps) on 16 vCPUs, summing to 16 min.", "r²SCAN+rVV10 single point, 13 runs (spin-polarised): from 8 s (40 atoms, 36 k-points) to 2.6 min (160 atoms, 6 k-points, cell with vacuum) on 16 vCPUs, summing to 15 min.", "r²SCAN+rVV10 single point with band energies, 4 runs (spin-polarised): from 18 s (40 atoms, 24 k-points, bands at 1 k-point) to 11 min (240 atoms, 6 k-points, bands at 14 k-points, cell with vacuum) on 16 vCPUs, summing to 20 min.", "HSE06 single point with band energies (40 atoms, 24 k-points, bands at 2 k-points, spin-polarised): 64 s on 16 vCPUs (Intel Xeon).", "HSE06 single point, 3 runs (spin-polarised, cell with vacuum): from 3.1 min (80 atoms, 6 k-points) to 14 min (160 atoms, 4 k-points) on 16 vCPUs (Intel Xeon), summing to 25 min.", "Together these used 29 vCPU-hours.", "These runs were for 3 cuts of its faces together."]}}